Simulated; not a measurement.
{"fragment": "CCHCC", "formula": "C4H", "face": "IrAl(110)", "about": "Part of a network of reactions for the thermal atomic layer deposition of IrAl on itself. The slab was cut from the crystal at rev-vdW-DF2's lattice (a = 3.006 Å), and is 6.5 Å thick, with its lowest 50% of atoms held and Al and Ir outermost. In rev-vdW-DF2 it had the lowest surface energy, by only 1 to 3%, of 8 endings of 5 low-index faces that aren't polar, each in its smallest cell, at chemical potentials midway between those of the film's equilibria with its two neighbouring solids. In rev-vdW-DF2's tests of this slab with Cl, CO and an adatom, a finer k-mesh than the energies' moved an energy of adsorption by up to 0.04 eV (2.2%), a wider cell (where the site was the same) by 0.02 eV (1.0%), and more held layers by 0.08 eV (4.1%), where the percentages are of those energies' mean size.", "method": "Plane-wave PAW DFT. rev-vdW-DF2 made the structures and vibrations, from starts that learned potentials proposed, and r²SCAN+rVV10, optB88-vdW and RPBE are single points on those structures. optB88-vdW is close kin to rev-vdW-DF2, so their agreement shows little, and RPBE has no dispersion, so it binds large fragments too weakly. A star marks what is adsorbed. Each fragment is alone in its cell on a clean face, where a film that grows is crowded and rough. Energies are electronic, with no zero-point energy unless they say so. The slab is Al32Ir32, with its lowest 32 atoms held, in a cell of 1.02 nm² by 22.5 Å, with a dipole correction. Its k-mesh is 2×2 shifted for structures and 3×3 for energies, which are extrapolated from a Gaussian smearing of 0.2 eV. Each energy had a search for lower electronic states. rev-vdW-DF2's also tested for a magnet, and the other methods have spin only where it found one. Free molecules and solids were relaxed in rev-vdW-DF2 too, in cells and meshes of their own, and each method has one cutoff for them and the slab. Atoms count as bonded within 1.22 times the sum of their covalent radii plus 0.1 Å, and hollows of different stacking aren't told apart. Wavenumbers are with the slab held still, so by the reduced mass the stretch of a bond to one of its atoms is too low, by up to about half where that atom is much the lighter.", "search": "The learned potential PET-MAD relaxed 112 starts, which were made by docking it at random sites. It then tried 64 changes to the lowest. Another learned potential relaxed 144 more starts. DFT relaxed 5 of the proposed structures.", "known_errors": ["Against 9 binding energies of H, O and small molecules on Ru, Rh and Ir, derived from measurements, the mean absolute error was 0.33 eV (29% of the mean size) in rev-vdW-DF2, 0.49 (43%) in r²SCAN+rVV10, 0.33 (29%) in optB88-vdW and 0.29 (25%) in RPBE. In rev-vdW-DF2, all of them were too strong. RPBE's error is mostly that of NH₃ and two alkanes, which it binds too weakly or not at all. In rev-vdW-DF2, 7 differences between them of over 0.2 eV (0.61 on average) were 25% off, and 100% had the right sign. So rev-vdW-DF2 missed our pass mark (0.2 eV and 25%, with differences under 50% off and 85% right in sign). Trends between faces are barely tested. No measured case had a halogen, a precursor or a large ligand, or was on Mo or a compound.", "A random 75 early fragments were searched again, about three times as hard and from another seed. In rev-vdW-DF2 that found a state over 0.1 eV lower (3% of a mean formation energy) in 6 of them, by at most 0.8 eV. The larger ones among them had had about 50 to 65 starts on PET-MAD, where later ones have 112."], "first_starts_that_became_something_else_on_PET-MAD": {"CHCCC*": 3, "cyclo[C(C)CCH]*": 3, "[C]1[C]2[CH][C]12*": 1}, "formation_energy_eV": {"reaction": "4 CH4(g) → CCHCC* + 7.5 H2(g)", "rev-vdW-DF2": 6.56, "r²SCAN+rVV10": 7.09, "optB88-vdW": 6.67, "RPBE": 7.72, "range": "1.16 eV, 17% of their mean size (0.53 eV without RPBE)", "signs": "agree"}, "in_rev-vdW-DF2": {"bonded": "C to 1 Al and 2 Ir (×2); C to 1 Ir", "bonds_to_the_slab_Å": {"C1–Ir(s)": [2.01, 2.36], "C1–Al(s)": [2.18], "C2–Ir(s)": [2.32], "C5–Ir(s)": [1.95, 2.21], "C5–Al(s)": [2.22]}, "own_bonds_Å": {"C1–C2": 1.29, "C2–C3": 1.42, "C3–H4": 1.09, "C3–C5": 1.39}, "bader_charge_e": -1.33, "bader_charges_e": {"C1": -0.51, "C2": -0.34, "C3": 0.06, "H4": 0.08, "C5": -0.64}, "work_function_eV": {"clean": 5.22, "with_it": 4.78}, "d_band_centre_of_the_bonded_atoms_when_clean_eV": -1.69, "largest_move_of_a_slab_atom_Å": 0.27, "wavenumbers_cm-1": "108 235 265 287 324 388 423 432 578 736 989 1191 1391 1773 3071", "poses_and_their_eV_above_it_on_the_structures_mesh": [["C to 1 Al and 2 Ir (×2); C to 1 Ir", 0.0], ["C to 1 Al and 2 Ir (×2); C to 1 Al and 1 Ir; C to 1 Al", 0.18], ["C to 1 Al and 2 Ir; C to 1 Al and 1 Ir (×2)", 0.21], ["C to 2 Al and 1 Ir; C to 1 Al and 1 Ir; C to 1 Ir; C to 1 Al and 2 Ir", 0.24], ["C to 2 Al and 1 Ir; C to 1 Al; C to 1 Ir; C to 2 Ir", 0.26]], "structure_Å": "C1 0.00 0.00 1.32; C2 0.53 1.02 1.90; C3 1.15 2.23 2.30; H4 1.01 2.75 3.25; C5 1.96 2.60 1.24; Al(s) -1.31 1.10 -0.03; Ir(s) 1.61 0.90 -0.15; Ir(s) -0.17 -1.37 -0.14; Al(s) 0.44 3.57 -0.06; Ir(s) 3.14 3.36 -0.12"}, "run_times": ["a search for a fragment's poses with the learned potential PET-MAD (69 atoms): 272 s on 16 vCPUs (Intel Xeon).", "relaxations with a learned potential, and not DFT (69 atoms): 22 s on one shared H100.", "rev-vdW-DF2 relaxation of a slab, 6 runs (64 to 69 atoms): 18 to 273 s each on 16 vCPUs (AMD EPYC, Intel Xeon).", "rev-vdW-DF2 single point on a slab, with a search for lower electronic states, 3 runs (64 to 69 atoms): 18 to 246 s each on 16 vCPUs (AMD EPYC, Intel Xeon).", "r²SCAN+rVV10 single point on a slab, with a search for lower electronic states, 2 runs (64 to 69 atoms): 67 to 307 s each on 16 vCPUs (AMD EPYC, Intel Xeon).", "optB88-vdW single point on a slab, with a search for lower electronic states, 2 runs (64 to 69 atoms): 24 to 137 s each on 16 vCPUs (AMD EPYC, Intel Xeon).", "RPBE single point on a slab, with a search for lower electronic states, 2 runs (64 to 69 atoms): 18 to 32 s each on 16 vCPUs (AMD EPYC).", "rev-vdW-DF2 force constants of an adsorbate by finite differences in the DFT code (69 atoms): 301 s on 16 vCPUs (AMD EPYC)."]}